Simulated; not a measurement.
{"formula": "Na3In3RhO8", "space_group": "R-3m", "property": "refractive index and optical absorption", "method": {"name": "r²SCAN by independent particles, moved to HSE06's gap, without excitons, local fields, phonons or spin–orbit coupling", "program": "dft", "known_error": "We have no test on magnets, and in our tests on 54 other crystals with direct gaps over 1.2 eV, it missed the refractive index measured below the gap by 3% on average."}, "notes": ["Spin–orbit coupling, which is left out, may change the gap and this spectrum.", "The onsets share the error of HSE06's gap. In our one test on a magnet of a 4d or 5d metal HSE06's gap was about 2 eV wider than the measured one, and in 44 magnetic insulators of 3d metals it missed by 0.7 eV on average.", "Coordinates of k are in the reciprocal axes of the conventional cell.", "The remaining notes are on the crystal's structure and ground state.", "r²SCAN can choose the wrong magnetic order, or give one to a crystal that really has none."], "caution": "Some of these results are doubtful; see the notes after them.", "structure": {"cell": {"a": 6.409, "c": 16.249}, "sites": [["Na", "9d", 0.5, 0, 0.5], ["In", "9e", 0.5, 0, 0], ["Rh", "3a", 0, 0, 0], ["O", "6c", 0, 0, 0.2624], ["O", "18h", 0.1543, 0.8457, 0.0663]], "relaxed_in": "r²SCAN", "starting_structure": "a calculated one from the Alexandria database"}, "values": {"refractive_index_at_long_wavelengths": 2.02, "electronic_permittivity": 4.09, "refractive_index_at_589_nm": 2.15, "refractive_index_at_589_nm_by_polarisation": {"across c": 2.17, "along c": 2.13}, "birefringence_at_long_wavelengths": 0.195, "birefringence_at_589_nm": 0.035, "abbe_number": null, "onset_of_direct_absorption_at_1_per_μm_eV": 1.74, "onset_above_band_gap_eV": 0.06, "onset_of_direct_absorption_at_10_per_μm_eV": 3.13, "direct_absorption_at_589_nm_per_μm": 4.7, "efficiency_of_an_ideal_solar_cell_0.5_μm_thick_by_direct_absorption_percent": 16.8}, "ground_state": {"method": "r²SCAN", "program": "dft", "energy_above_hull_meV_per_atom": 29, "magnetic_order": "ferromagnetic", "kind_of_order_is_decided_in_this_method": false}, "notes_on_the_results": {"notes": ["Every transition is moved up by 1.36 eV, which makes the least direct gap 1.68 eV, as in HSE06. That is also its band gap.", "The transition across r²SCAN's least direct gap, at the zone-boundary point k = (0, 0, 1.5), is forbidden or nearly so: its Kane energy 2|p|²/m is under 0.01 eV. No transition at that point up to 3.0 eV higher has a mean Kane energy of 1 eV.", "Some polarisation reaches 1 per μm at 1.72 eV, and at 1.85 eV all of them do, a spread of 0.13 eV. By axis, it is first reached at 1.72 eV across c and 1.85 eV along c.", "Up to 9 eV, the mean ε₂, smoothed by 0.1 eV, has peaks of 0.65 at 2.1 eV, 3.2 at 3.4 eV, 0.50 at 4.4 eV and 6.0 at 6.3 eV.", "Light of 589 nm lies above the direct gap, so the index there is the real part of a complex one, which we haven't tested and which can change fast with the wavelength. The mean index doesn't rise from 656 nm to 486, where it is 2.16 and 2.13, so it has no Abbe number.", "Sunlight (AM1.5G) offers 23.1 mA/cm² above the band gap of 1.68 eV, of which a film 500 nm thick on a mirror, with no reflection at its front, absorbs 13.3. With only the radiative loss of a perfect absorber with that gap, a film's efficiency would be 16.8%. That is as uncertain as the absorption near the edge.", "The shift exceeds the gap that it corrects, so the strength of the absorption near the edge is uncertain. Where that absorption is strong, the index is uncertain too, even at long wavelengths. In a magnet one shift for all transitions is crude, and those within an ion's own shell, which colour many such crystals, are missing.", "HSE06 can hold up moments and open a false gap in a compound of a 4d or 5d metal that is really a metal, as many ruthenates and molybdates are.", "The remaining notes are on the crystal's structure and ground state.", "The magnetic order is undecided, since the lowest states are too close to rank with confidence.", "Without a U, the gap in r²SCAN of a compound with moments on an open d shell can be several times too narrow.", "The ground state leaves out spin–orbit coupling, which is strong on Rh, and can change or remove the moments, and with them the order and any gap."]}, "run_times": {"this_property": ["HSE06 single point with band energies (15 atoms, 50 k-points, bands at 2 k-points, spin-polarised): 44 s on 16 vCPUs (Intel Xeon).", "r²SCAN single point with independent-particle optics (15 atoms, 6×6×6 k-mesh, 114 bands, k·p interpolation between the k-points, spin-polarised): 77 s on 4 vCPUs (Intel Xeon).", "r²SCAN single point with independent-particle optics (15 atoms, 6×6×6 k-mesh, 1 k-point for the optics, 23 empty bands, spin-polarised): 61 s on 4 vCPUs (Intel Xeon).", "Together these used 21 vCPU-minutes."]}}